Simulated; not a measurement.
{"formula": "CsYCoCl6", "space_group": "C2", "property": "magnetic ground state among collinear orders", "method": {"name": "r²SCAN+U+rVV10 (U = 2.3 eV on Co)", "program": "dft", "known_error": "On oxides and halides with a U in our tests, it told rightly whether a magnet has a net moment or is an antiferromagnet in 158 of 184, missed measured ordered moments by 0.3 μB on average, and gave an order to 10 of 11 that really have none. Its competing phases and elements may have used any of our builds. Put on one zero, their energies agreed within 0.13 meV per atom in nine of ten, but about one magnetic run in fifty ended in another state."}, "notes": ["The moments are spins alone, and a site's is that within a sphere whose radius is about 0.4 of its atom's shortest bond.", "A label such as Cl3 counts that element's sites, in the structure's order.", "The crystal's structure is within 0.1 Å of space group P312.", "In our tests on five chlorides and bromides, the gap in r²SCAN with a U was up to 1.5 eV too narrow.", "With a U, an order of the d orbitals can distort a crystal far more than it really does."], "caution": "Some of these results are doubtful; see the notes after them.", "values": {"magnetic_order": "ferromagnetic", "kind_of_order_is_decided_in_this_method": false, "net_moment_μB_per_formula_unit": 3.0, "magnetisation_T": 0.12, "site_moments_μB": {"Co": 2.69, "Cl3": 0.03, "Cl2": 0.03, "Cl1": 0.03}, "list_of_orders": [{"order": "spins opposed in all of the Co–Co pairs at 6.58 Å, half at 6.61 Å and none at 7.73 Å", "energy_meV_per_magnetic_atom": -0.1}, {"order": "spins opposed in all of the Co–Co pairs at 6.58 Å, half at 6.61 Å and all at 7.73 Å", "energy_meV_per_magnetic_atom": -0.1}, {"order": "spins opposed in none of the Co–Co pairs at 6.58 Å, all at 6.61 Å and all at 7.73 Å", "energy_meV_per_magnetic_atom": -0.1}, {"order": "spins opposed in none of the Co–Co pairs at 6.58 Å, all at 6.61 Å and none at 7.73 Å", "energy_meV_per_magnetic_atom": -0.1}, {"order": "parallel spins", "energy_meV_per_magnetic_atom": 0}]}, "structure": {"cell": {"a": 6.581, "b": 11.46, "c": 7.728, "beta": 90.01}, "sites": [["Cs", "2a", 0, 0, 0], ["Y", "2b", 0, 0.6661, 0.5], ["Co", "2b", 0, 0.3335, 0.5], ["Cl", "4c", 0.1253, 0.4902, 0.3084], ["Cl", "4c", 0.1679, 0.1889, 0.3123], ["Cl", "4c", 0.1978, 0.8207, 0.3117]], "relaxed_in": "r²SCAN+U+rVV10 (U = 2.3 eV on Co)", "starting_structure": "a calculated one from the Alexandria database"}, "ground_state": {"method": "r²SCAN+U+rVV10", "program": "dft", "energy_above_hull_meV_per_atom": 53}, "notes_on_the_results": {"notes": ["By their coarse meshes of k-points, the list's energies can be several meV off.", "The lowest orders that were compared lie within 1 meV per magnetic atom of each other, so in this method the crystal would order only below about 10 K, if at all, unless other pairs of spins couple more strongly.", "The crystal's relaxation began in space group P312 with 9 atoms in the primitive cell, and didn't keep that symmetry.", "The magnetic order is undecided, since the lowest states are too close to rank with confidence. One of them has opposed spins and no net moment, and the values are for another.", "No state is clearly lower than this one, of those found from seven collinear starts. The list's distances and energies, per Co, are from rougher runs with fewer k-points, on the structure relaxed from parallel spins. With the full k-points, and relaxed only where that promised a gain, the best other state lies 0.1 meV per Co lower. That is so slight that parallel spins are shown by convention. The list leaves out further states, from 0.0 up.", "The electrons with a U may settle in several states, and this is the lowest that a search found in this cell. The orbitals with a U have less symmetry than the starting structure, and the atoms were free to follow. A run that starts from free atoms' orbitals, with high parallel spins, ends instead in a metal. That lies 107 meV per atom above the lowest state that a search of the orbitals finds, with both on a starting guess that a learned potential had relaxed and DFT hadn't."]}}